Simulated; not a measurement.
{"material": "amorphous Si₆₄N₃₆ at 2.362 g/cm³", "nominal_atomic_percent": {"N": 36.0, "Si": 64.0}, "how_its_cells_were_made": "Learned potentials (NEPs) cooled 6 melts of about 100 atoms (starting temperature 3100 to 3500 K) at 5.8 to 23 K/ps, at the stated density. Of several coolings of each, the amorphous one of lowest energy was annealed by the learned potential PET-MAD. The amorphous ones were 6 from NEP89. VASP, in r²SCAN+rVV10 without spin, then relaxed each glass's atoms at 0 K. Springs hindered gas molecules from forming while it was hot. The density is an input. So fast a quench leaves far more dangling bonds than a real film has, and the composition may really crystallise or unmix.", "cell": "Number 3 of 6. One cell's values scatter about the glass's.", "atoms_in_the_cell": {"N": 36, "Si": 64}, "structure": {"method": "A learned potential's quench, last relaxed in r²SCAN+rVV10 by our DFT code.", "cubic_cell_side_angstrom": 11.74, "positions_angstrom": {"N": [[9.11, 4.89, 4.45], [1.56, 2.1, 1.87], [9.0, 4.16, 8.31], [11.03, 1.17, 0.29], [6.26, 1.46, 4.82], [4.02, 2.45, 9.2], [3.98, 2.39, 0.39], [9.34, 4.16, 1.7], [1.52, 1.97, 10.59], [3.2, 4.43, 4.98], [4.51, 11.12, 3.8], [8.7, 1.3, 1.58], [11.55, 3.78, 3.35], [11.24, 3.81, 6.37], [6.2, 1.15, 7.76], [1.49, 2.14, 7.72], [9.01, 2.75, 10.93], [7.9, 5.4, 10.85], [5.04, 5.41, 11.42], [6.78, 3.34, 0.72], [10.99, 1.07, 3.3], [2.5, 4.37, 10.9], [10.83, 1.31, 9.14], [10.71, 6.24, 7.69], [3.99, 2.17, 6.31], [1.43, 2.18, 4.87], [6.14, 1.15, 10.74], [6.77, 3.43, 9.14], [6.53, 10.03, 10.17], [3.88, 2.18, 3.41], [5.91, 0.99, 1.9], [10.9, 1.07, 6.29], [3.34, 4.55, 2.01], [8.89, 11.58, 10.44], [0.04, 3.98, 9.23], [0.11, 3.88, 0.36]], "Si": [[7.77, 0.54, 5.06], [11.08, 4.47, 1.79], [10.67, 4.53, 7.92], [8.68, 8.29, 8.68], [2.89, 10.77, 4.54], [3.01, 7.64, 3.69], [9.86, 10.11, 10.07], [7.59, 0.1, 7.4], [8.98, 5.53, 2.78], [3.32, 8.76, 5.9], [10.56, 7.98, 0.3], [5.29, 8.35, 7.23], [6.91, 6.51, 2.14], [7.17, 11.45, 11.0], [4.82, 6.72, 10.21], [8.49, 2.91, 0.87], [0.74, 4.73, 10.69], [9.4, 7.02, 6.78], [5.8, 2.02, 9.24], [0.45, 2.3, 6.33], [10.8, 9.88, 1.88], [2.73, 7.39, 11.36], [6.6, 5.04, 0.31], [8.43, 7.11, 10.81], [3.09, 2.76, 10.65], [3.18, 2.79, 1.92], [6.4, 8.47, 11.03], [0.64, 2.22, 0.36], [0.54, 2.29, 9.17], [3.7, 5.33, 3.58], [9.31, 8.85, 3.4], [6.89, 9.77, 8.43], [10.98, 6.69, 2.33], [0.17, 7.43, 8.2], [8.27, 3.93, 9.86], [1.53, 9.53, 2.89], [5.67, 2.0, 0.5], [5.99, 5.93, 4.19], [3.11, 2.7, 4.89], [5.21, 6.02, 7.87], [7.4, 0.11, 1.62], [7.91, 5.42, 5.64], [5.68, 9.84, 3.51], [5.57, 8.06, 4.97], [1.74, 7.03, 6.41], [10.45, 8.69, 5.42], [0.54, 7.1, 10.57], [10.11, 0.49, 7.74], [3.19, 5.09, 6.69], [5.77, 2.2, 6.35], [7.81, 10.59, 3.51], [3.41, 5.29, 0.35], [10.3, 0.55, 1.77], [3.26, 8.64, 1.5], [5.16, 1.0, 3.48], [10.64, 9.53, 7.74], [10.43, 3.79, 4.76], [5.67, 8.58, 1.53], [0.53, 7.53, 4.25], [9.98, 1.46, 4.77], [3.13, 2.81, 7.7], [7.17, 4.13, 7.5], [0.57, 2.23, 3.33], [9.91, 1.3, 10.64]]}}, "density": {"method": "It's an input.", "g_per_cm3": 2.36}, "pressure": {"method": "The static pressure at that density, in r²SCAN+rVV10 by our DFT code.", "known_error": "It was within 1.5 GPa of VASP's in 19 films. It depends on the quench, and isn't a prediction of a deposited film's stress.", "gpa": -6.3}, "thermal_conductivity": {"method": "Calculated by the harmonic theory of Allen and Feldman, in r²SCAN+rVV10 without spin, by our plane-wave PAW DFT code. That relaxed the cell's atoms again at its volume, to 0.003 eV/Å, and found its force constants by perturbation theory, at 500 eV and the k-point (¼, ¼, ¼). They were interpolated to 4×4×4 wavevectors. The long-ranged forces of the Born charges are left out in this cell, where the filled and empty levels at that k-point, which may be a defect's, lie within 0.5 eV, and the levels there are smeared by 0.05 eV. A mode's diffusivity sums its couplings to the others by the heat flux, and we gave that sum's delta function a Gaussian's standard deviation of 1.3 meV, which is four spacings of the lower half of the modes. The modes have Bose–Einstein statistics, and the structure is frozen at every temperature. Anharmonicity, the long free paths of sound waves, any electrons' heat and a film's interfaces are left out.", "known_error": "It failed its check, and can read far too low. For 17 films of silicon nitride, silicon and carbon at room temperature, it gave a median 0.7 of the measured value, and 0.4 to 1.0 for eight in ten. It told them apart no better than one constant does. Hydrogenated silicon came out at a third of the measured value, and a bulk diamond-like carbon at under a tenth. Three carbon films read 0.8 to 1.5 at room temperature, and 0.4 to 0.9 at 100 K.", "cautions": ["Some of these results are doubtful; see the notes after them."], "at_300_k_w_per_m_k": 0.848, "along_x_y_and_z_at_300_k_w_per_m_k": [0.824, 0.549, 1.17], "by_temperature_w_per_m_k": {"100 K": 0.403, "150 K": 0.588, "200 K": 0.711, "250 K": 0.792, "300 K": 0.848, "400 K": 0.917, "500 K": 0.955, "600 K": 0.978}, "notes_on_the_results": {"cautions": ["In this cell, halving or doubling the Gaussian changes the value at 100 K by 12%."]}}, "notes_on_the_results": {"remarks": ["The cells that count have small voids, as 2% of their volume lies over 2.5 Å from any atom."]}, "run_times": ["r²SCAN+rVV10 relaxation, perturbation theory and Allen–Feldman sums in our DFT code (100 atoms): 723 s on 16 vCPUs (Intel Xeon)."]}